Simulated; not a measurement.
{"material": "WSi₂ on c-BN(001)", "family": "contacts to nitride semiconductors", "design": {"semiconductor": "c-BN", "face": "(001)", "contact": "WSi2"}, "name": "WSi₂ on c-BN(001)", "semiconductor": "c-BN", "semiconductor_face": "(001)", "contact": "WSi2", "contact_structure": "MoSi₂ type", "contact_space_group": "I4/mmm", "spin": "none, so any magnetic order is left out", "terminating_element": null, "segregated_element": null, "method": "Periodic cells of alternating semiconductor and contact, each with two interfaces and its own orientation of the contact, which takes the strain. The learned potential PET-MAD chose each cell's endings and arrangement. Our DFT code then relaxed all but the semiconductor's middle in r²SCAN (PAW, 480 eV). A barrier joins r²SCAN's Fermi level to the bulk's HSE06 band edges through the electrostatic potential in that middle, with spin–orbit coupling in the valence edge. It and the interface energy are means of the cell's two interfaces. The interface energy is against the bulk semiconductor and the strained contact, whose strain energy is the learned potential's, at the chemical potentials given, and against the pure element for any added atoms. A relaxation has settled once its forces are under 0.12 eV/Å and the next step promises under 0.03 eV, or once they are under 0.35 eV/Å and two steps have gained under 0.03 eV.", "check_against_measurements": {"summary": "This method failed its comparison with measurements on such contacts. Against published electron barriers of 13 contacts on GaN and AlN, it was 1.16 eV off (root mean square), though studies of n-type and p-type layers differ by more than that among themselves. Within one study, the difference between two contacts was 1.00 eV off, which is worse than the 0.42 eV of predicting none. AlGaN₂, BN, most compounds and interface energies are unchecked. That comparison came before the search was made to favour stoichiometric faces, and a rerun of most of its cases was still worse than predicting none. The calculated gaps of GaN and AlN are 3.15 and 5.61 eV, against a measured 3.43 (Liu et al., MRS Proceedings) and 6.02 (Physical Review B 82, 075208, 2010). So these values are this method's, and aren't known to be a real contact's.", "properties": {}}, "notes": ["with one cell, the barrier is that of the arrangement found, and another search could give a different one", "every interface is clean and at 0 K; the search lets the outer 3 to 4 Å of each crystal mix, which for a reactive metal can take up most or all of the contact, as that may be only 11 Å thick", "the search is short and can miss the lowest arrangement, and the barriers have no image lowering or band bending", "the k-mesh is shifted to leave out the zone's centre, so states at a band's very edge aren't sampled; a negative barrier means that the Fermi level lies in the band, and its size is rough", "VASP supplied the band edges' small steps from the k-mesh to the true extrema, and the spin–orbit shift"], "electron_barrier_eV": 3.06, "hole_barrier_eV": 2.72, "hse06_band_gap_eV": 5.78, "interface_energy_J_per_m2": 4.77, "values_are": "means over the cells", "cells_without_a_result": 0, "barrier_standard_error_eV": 0.27, "barrier_standard_error_is": "from the 0.27 eV by which such a contact's cells usually scatter", "chemical_potentials_against_the_elements_eV": {"B": -1.32, "N": -1.32, "W": -0.47, "Si": -0.23}, "cells": [{"contact_face": "(001)", "contact_strains_percent": [0.6, 0.6], "area_angstrom2": 52.2, "formula": "B80N83Si36W15", "electron_barrier_eV": 3.06, "hole_barrier_eV": 2.72, "interface_energy_J_per_m2": 4.77, "rough_electron_barriers_at_the_semiconductors_upper_and_lower_faces_from_the_field_in_its_middle_eV": [3.3, 2.82], "k_mesh": [4, 4, 1], "largest_force_eV_per_angstrom": 0.17, "relaxation_settled": true, "thickest_mixed_layer_angstrom": 0.0, "contact_atoms": 51, "contact_atoms_over_3.6_angstrom_from_the_semiconductors": 31, "structure_from_the_learned_potential": {"lattice_angstrom": [[5.11, 5.11, 0.0], [-5.11, 5.11, 0.0], [-1.289, -1.596, 33.148]], "species": ["W", "W", "W", "W", "W", "Si", "Si", "Si", "Si", "Si", "Si", "Si", "Si", "Si", "Si", "N", "N", "N", "N", "N", "N", "B", "B", "B", "B", "B", "B", "B", "B", "N", "N", "N", "N", "N", "N", "N", "N", "B", "B", "B", "B", "B", "B", "B", "B", "N", "N", "N", "N", "N", "N", "N", "N", "B", "B", "B", "B", "B", "B", "B", "B", "N", "N", "N", "N", "N", "N", "N", "N", "B", "B", "B", "B", "B", "B", "B", "B", "N", "N", "N", "N", "N", "N", "N", "N", "B", "B", "B", "B", "B", "B", "B", "B", "N", "N", "N", "N", "N", "N", "N", "N", "B", "B", "B", "B", "B", "B", "B", "B", "N", "N", "N", "N", "N", "N", "N", "N", "B", "B", "B", "B", "B", "B", "B", "B", "N", "N", "N", "N", "N", "N", "N", "N", "B", "B", "B", "B", "B", "B", "B", "B", "N", "N", "N", "N", "N", "N", "N", "N", "B", "B", "B", "B", "B", "B", "B", "B", "N", "N", "N", "N", "N", "N", "N", "N", "B", "B", "B", "B", "B", "B", "B", "B", "N", "N", "N", "N", "N", "Si", "Si", "Si", "Si", "Si", "Si", "W", "W", "W", "W", "W", "Si", "Si", "Si", "Si", "Si", "Si", "Si", "Si", "Si", "Si", "W", "W", "W", "W", "W", "Si", "Si", "Si", "Si", "Si", "Si", "Si", "Si", "Si", "Si"], "cartesian_positions_angstrom": [[-0.969, 3.994, -14.572], [0.037, 7.074, -14.518], [3.154, 6.034, -14.506], [2.128, 3.009, -14.539], [-4.027, 5.013, -14.584], [0.187, 1.975, -13.307], [-3.062, 2.935, -13.229], [-2.042, 6.041, -13.307], [1.057, 5.046, -13.192], [-0.85, 9.155, -13.082], [0.033, 5.256, -11.078], [-2.29, 5.335, -11.084], [-0.15, 2.338, -11.091], [-2.416, 2.426, -11.067], [-0.226, 9.39, -10.538], [0.176, 3.777, -9.999], [0.029, 6.5, -9.901], [-2.494, 3.863, -9.961], [-2.575, 6.526, -9.892], [2.521, 6.275, -9.902], [-0.025, 1.05, -9.905], [-1.268, 6.495, -9.092], [1.277, 6.408, -9.072], [-3.811, 6.358, -9.055], [-3.79, 3.858, -9.055], [3.782, 6.309, -9.037], [-1.292, 3.843, -8.995], [-1.18, 8.971, -8.877], [1.064, 3.807, -8.847], [-1.279, 7.703, -8.112], [1.282, 7.691, -8.134], [-1.275, 2.548, -8.136], [-1.262, 5.12, -8.13], [1.273, 2.546, -8.117], [1.279, 5.08, -8.121], [-3.815, 5.108, -8.113], [3.806, 5.099, -8.068], [2.547, 7.672, -7.218], [0.029, 7.685, -7.208], [2.553, 2.562, -7.193], [-2.541, 5.11, -7.213], [-0.025, 5.113, -7.195], [-0.03, 2.547, -7.192], [-5.086, 5.112, -7.192], [2.538, 5.097, -7.176], [0.003, 6.394, -6.325], [2.544, 6.389, -6.317], [-2.548, 6.392, -6.316], [-0.002, 1.279, -6.309], [-2.552, 3.834, -6.313], [0.008, 8.951, -6.305], [-0.013, 3.828, -6.306], [2.544, 3.826, -6.296], [-1.274, 6.393, -5.406], [1.284, 8.945, -5.402], [1.276, 6.389, -5.404], [1.283, 1.281, -5.404], [3.822, 6.389, -5.403], [-1.277, 8.947, -5.398], [-1.285, 3.83, -5.4], [1.269, 3.829, -5.396], [-3.829, 5.113, -4.513], [3.833, 5.116, -4.509], [-1.275, 7.668, -4.514], [1.272, 5.11, -4.51], [1.275, 7.667, -4.513], [-1.28, 5.113, -4.513], [-1.281, 2.552, -4.507], [1.278, 2.553, -4.507], [5.114, 5.11, -3.603], [-0.0, 2.555, -3.603], [-2.558, 2.554, -3.604], [-2.555, 5.112, -3.603], [2.559, 2.555, -3.603], [2.552, 5.11, -3.604], [-0.004, 5.111, -3.604], [-0.0, 7.665, -3.603], [0.0, 1.278, -2.71], [0.0, 3.832, -2.71], [-2.555, 3.832, -2.71], [-2.555, 6.387, -2.71], [2.555, 3.832, -2.71], [2.555, 6.387, -2.71], [0.0, 6.387, -2.71], [0.0, 8.942, -2.71], [-3.832, 3.832, -1.807], [1.278, 1.278, -1.807], [3.832, 6.387, -1.807], [-1.278, 3.832, -1.807], [-1.278, 6.387, -1.807], [3.832, 3.832, -1.807], [1.278, 3.832, -1.807], [1.278, 6.387, -1.807], [-3.832, 5.11, -0.903], [1.278, 2.555, -0.903], [-1.278, 2.555, -0.903], [-1.278, 5.11, -0.903], [-1.278, 7.665, -0.903], [3.832, 5.11, -0.903], [1.278, 5.11, -0.903], [1.278, 7.665, -0.903], [-2.555, 2.555, 0.0], [-2.555, 5.11, 0.0], [5.11, 5.11, 0.0], [0.0, 2.555, 0.0], [0.0, 5.11, 0.0], [0.0, 7.665, 0.0], [2.555, 2.555, 0.0], [2.555, 5.11, 0.0], [-2.555, 3.832, 0.903], [-2.555, 6.387, 0.903], [0.0, 1.278, 0.903], [0.0, 3.832, 0.903], [0.0, 6.387, 0.903], [0.0, 8.942, 0.903], [2.555, 3.832, 0.903], [2.555, 6.387, 0.903], [3.832, 6.387, 1.807], [-1.278, 3.832, 1.807], [-3.832, 3.832, 1.807], [1.278, 1.278, 1.807], [1.278, 3.832, 1.807], [1.278, 6.387, 1.807], [-1.278, 6.387, 1.807], [3.832, 3.832, 1.807], [-1.278, 2.555, 2.71], [-1.278, 5.11, 2.71], [-3.832, 5.11, 2.71], [1.278, 2.555, 2.71], [1.278, 5.11, 2.71], [1.278, 7.665, 2.71], [-1.278, 7.665, 2.71], [3.832, 5.11, 2.71], [5.11, 5.114, 3.605], [0.002, 2.553, 3.605], [2.554, 7.668, 3.608], [-2.557, 5.11, 3.605], [2.555, 2.55, 3.606], [2.553, 5.114, 3.608], [0.006, 5.109, 3.606], [0.002, 7.668, 3.604], [0.003, 8.945, 4.51], [-0.002, 1.285, 4.513], [0.005, 6.387, 4.507], [-2.553, 3.835, 4.511], [-2.56, 6.381, 4.513], [2.552, 6.392, 4.515], [0.019, 3.826, 4.515], [2.553, 3.83, 4.515], [-1.27, 6.373, 5.384], [-1.27, 8.949, 5.388], [-1.264, 3.829, 5.39], [-1.278, 1.29, 5.402], [1.265, 1.266, 5.416], [-3.841, 3.845, 5.409], [1.275, 6.395, 5.413], [1.29, 3.826, 5.424], [-1.264, 7.658, 6.274], [-1.26, 5.103, 6.274], [3.851, 5.116, 6.296], [-1.28, 2.555, 6.303], [-3.856, 5.13, 6.336], [1.258, 7.669, 6.33], [1.297, 5.114, 6.339], [1.289, 2.525, 6.345], [-2.539, 5.065, 7.134], [-2.521, 7.624, 7.14], [2.593, 5.152, 7.15], [-2.568, 2.69, 7.158], [0.008, 5.067, 7.246], [-0.027, 7.683, 7.254], [0.009, 2.535, 7.29], [5.095, 5.103, 7.329], [-2.65, 3.891, 8.014], [0.036, 3.802, 8.041], [-0.083, 6.384, 8.064], [-0.249, 8.913, 8.2], [-0.122, 1.253, 8.207], [3.094, 3.812, 8.746], [-1.877, 6.432, 8.768], [3.263, 6.356, 8.774], [-3.16, 4.277, 9.587], [0.693, 6.424, 9.68], [-0.164, 3.571, 9.691], [0.794, 1.339, 10.742], [-0.153, 8.525, 10.791], [1.876, 4.509, 10.903], [-2.236, 2.398, 10.943], [-1.267, 5.451, 10.982], [-2.291, 7.513, 11.99], [3.953, 5.469, 12.002], [-3.319, 4.447, 12.133], [-0.162, 3.408, 12.165], [0.809, 6.519, 12.178], [-2.235, 2.392, 13.459], [1.878, 4.45, 13.438], [0.832, 1.382, 13.401], [-0.231, 8.536, 13.41], [-1.238, 5.478, 13.475], [-3.285, 4.451, 14.748], [0.815, 6.492, 14.765], [-0.189, 3.423, 14.763], [3.902, 5.468, 14.723], [-2.254, 7.517, 14.734], [-2.241, 2.403, 16.035], [1.851, 4.442, 16.044], [0.825, 1.391, 16.032], [-0.21, 8.528, 16.019], [-1.226, 5.474, 16.047], [-3.275, 4.453, 17.32], [0.819, 6.466, 17.354], [-0.197, 3.44, 17.366], [3.896, 5.473, 17.319], [-2.246, 7.516, 17.366]]}, "structure_relaxed_in_r2scan": {"lattice_angstrom": [[5.11, 5.11, 0.0], [-5.11, 5.11, 0.0], [-1.619, -1.617, 33.097]], "species": ["W", "W", "W", "W", "W", "Si", "Si", "Si", "Si", "Si", "Si", "Si", "Si", "Si", "Si", "N", "N", "N", "N", "N", "N", "B", "B", "B", "B", "B", "B", "B", "B", "N", "N", "N", "N", "N", "N", "N", "N", "B", "B", "B", "B", "B", "B", "B", "B", "N", "N", "N", "N", "N", "N", "N", "N", "B", "B", "B", "B", "B", "B", "B", "B", "N", "N", "N", "N", "N", "N", "N", "N", "B", "B", "B", "B", "B", "B", "B", "B", "N", "N", "N", "N", "N", "N", "N", "N", "B", "B", "B", "B", "B", "B", "B", "B", "N", "N", "N", "N", "N", "N", "N", "N", "B", "B", "B", "B", "B", "B", "B", "B", "N", "N", "N", "N", "N", "N", "N", "N", "B", "B", "B", "B", "B", "B", "B", "B", "N", "N", "N", "N", "N", "N", "N", "N", "B", "B", "B", "B", "B", "B", "B", "B", "N", "N", "N", "N", "N", "N", "N", "N", "B", "B", "B", "B", "B", "B", "B", "B", "N", "N", "N", "N", "N", "N", "N", "N", "B", "B", "B", "B", "B", "B", "B", "B", "N", "N", "N", "N", "N", "Si", "Si", "Si", "Si", "Si", "Si", "W", "W", "W", "W", "W", "Si", "Si", "Si", "Si", "Si", "Si", "Si", "Si", "Si", "Si", "W", "W", "W", "W", "W", "Si", "Si", "Si", "Si", "Si", "Si", "Si", "Si", "Si", "Si"], "cartesian_positions_angstrom": [[-0.671, 4.005, -14.481], [0.352, 7.11, -14.418], [3.456, 6.002, -14.386], [2.46, 3.038, -14.418], [-3.656, 5.061, -14.378], [0.436, 2.031, -13.232], [-2.731, 2.907, -13.2], [-1.571, 6.051, -13.169], [1.321, 5.073, -13.118], [-0.515, 9.185, -13.002], [0.065, 5.281, -11.18], [-2.593, 5.293, -11.161], [-0.119, 2.354, -11.082], [-2.369, 2.417, -11.042], [-0.209, 9.438, -10.547], [0.164, 3.802, -10.013], [-0.006, 6.465, -9.946], [-2.475, 3.862, -9.963], [-2.604, 6.487, -9.922], [2.519, 6.283, -9.886], [-0.034, 1.056, -9.9], [-1.291, 6.476, -9.144], [1.253, 6.392, -9.101], [-3.82, 6.358, -9.057], [-3.78, 3.855, -9.056], [3.775, 6.309, -9.039], [-1.278, 3.852, -9.015], [-1.179, 8.966, -8.924], [1.07, 3.826, -8.874], [-1.284, 7.699, -8.145], [1.275, 7.681, -8.149], [-1.271, 2.549, -8.142], [-1.266, 5.118, -8.138], [1.266, 2.559, -8.132], [1.271, 5.087, -8.125], [-3.814, 5.104, -8.112], [3.818, 5.088, -8.075], [2.547, 7.668, -7.24], [0.02, 7.677, -7.233], [2.555, 2.562, -7.221], [-2.542, 5.111, -7.231], [-0.027, 5.116, -7.215], [-0.028, 2.548, -7.207], [-5.088, 5.107, -7.201], [2.541, 5.092, -7.197], [0.001, 6.394, -6.33], [2.546, 6.386, -6.326], [-2.547, 6.394, -6.327], [0.002, 1.279, -6.315], [-2.551, 3.831, -6.321], [0.006, 8.942, -6.312], [-0.01, 3.829, -6.311], [2.546, 3.824, -6.307], [-1.275, 6.394, -5.418], [1.283, 8.94, -5.415], [1.276, 6.392, -5.418], [1.284, 1.28, -5.416], [3.826, 6.385, -5.416], [-1.276, 8.942, -5.411], [-1.283, 3.829, -5.412], [1.271, 3.83, -5.407], [-3.828, 5.111, -4.516], [3.831, 5.11, -4.513], [-1.278, 7.668, -4.514], [1.274, 5.112, -4.516], [1.278, 7.664, -4.512], [-1.279, 5.112, -4.518], [-1.279, 2.55, -4.513], [1.277, 2.553, -4.512], [5.113, 5.11, -3.611], [-0.0, 2.554, -3.609], [-2.554, 2.554, -3.609], [-2.553, 5.111, -3.611], [2.555, 2.555, -3.608], [2.553, 5.11, -3.61], [-0.002, 5.111, -3.611], [-0.0, 7.665, -3.61], [0.0, 1.278, -2.71], [0.0, 3.832, -2.71], [-2.555, 3.832, -2.71], [-2.555, 6.387, -2.71], [2.555, 3.832, -2.71], [2.555, 6.387, -2.71], [0.0, 6.387, -2.71], [0.0, 8.942, -2.71], [-3.832, 3.832, -1.807], [1.278, 1.278, -1.807], [3.832, 6.387, -1.807], [-1.278, 3.832, -1.807], [-1.278, 6.387, -1.807], [3.832, 3.832, -1.807], [1.278, 3.832, -1.807], [1.278, 6.387, -1.807], [-3.832, 5.11, -0.903], [1.278, 2.555, -0.903], [-1.278, 2.555, -0.903], [-1.278, 5.11, -0.903], [-1.278, 7.665, -0.903], [3.832, 5.11, -0.903], [1.278, 5.11, -0.903], [1.278, 7.665, -0.903], [-2.555, 2.555, 0.0], [-2.555, 5.11, 0.0], [5.11, 5.11, 0.0], [0.0, 2.555, 0.0], [0.0, 5.11, 0.0], [0.0, 7.665, 0.0], [2.555, 2.555, 0.0], [2.555, 5.11, 0.0], [-2.555, 3.832, 0.903], [-2.555, 6.387, 0.903], [0.0, 1.278, 0.903], [0.0, 3.832, 0.903], [0.0, 6.387, 0.903], [0.0, 8.942, 0.903], [2.555, 3.832, 0.903], [2.555, 6.387, 0.903], [3.832, 6.387, 1.807], [-1.278, 3.832, 1.807], [-3.832, 3.832, 1.807], [1.278, 1.278, 1.807], [1.278, 3.832, 1.807], [1.278, 6.387, 1.807], [-1.278, 6.387, 1.807], [3.832, 3.832, 1.807], [-1.278, 2.555, 2.71], [-1.278, 5.11, 2.71], [-3.832, 5.11, 2.71], [1.278, 2.555, 2.71], [1.278, 5.11, 2.71], [1.278, 7.665, 2.71], [-1.278, 7.665, 2.71], [3.832, 5.11, 2.71], [5.11, 5.115, 3.614], [0.003, 2.555, 3.614], [2.552, 7.667, 3.615], [-2.558, 5.109, 3.613], [2.552, 2.55, 3.613], [2.552, 5.112, 3.615], [0.006, 5.109, 3.614], [0.004, 7.663, 3.612], [0.002, 8.944, 4.512], [-0.002, 1.285, 4.515], [0.006, 6.385, 4.513], [-2.56, 3.834, 4.516], [-2.56, 6.381, 4.51], [2.55, 6.392, 4.514], [0.012, 3.829, 4.519], [2.554, 3.829, 4.515], [-1.273, 6.372, 5.398], [-1.272, 8.945, 5.401], [-1.27, 3.83, 5.41], [-1.282, 1.293, 5.418], [1.268, 1.27, 5.427], [-3.842, 3.845, 5.429], [1.278, 6.396, 5.428], [1.286, 3.824, 5.431], [-1.278, 7.654, 6.292], [-1.263, 5.107, 6.287], [3.836, 5.115, 6.3], [-1.288, 2.559, 6.317], [-3.851, 5.134, 6.34], [1.262, 7.67, 6.341], [1.299, 5.115, 6.339], [1.292, 2.524, 6.352], [-2.541, 5.068, 7.154], [-2.529, 7.674, 7.149], [2.589, 5.091, 7.139], [-2.572, 2.684, 7.195], [0.015, 5.062, 7.26], [-0.02, 7.687, 7.265], [-0.0, 2.538, 7.297], [5.094, 5.104, 7.336], [-2.632, 3.902, 8.042], [0.049, 3.802, 8.059], [-0.07, 6.386, 8.084], [-0.238, 8.918, 8.182], [-0.125, 1.252, 8.2], [3.1, 3.817, 8.762], [-1.804, 6.4, 8.795], [3.276, 6.364, 8.831], [-3.206, 4.267, 9.62], [0.703, 6.412, 9.736], [-0.13, 3.59, 9.727], [0.768, 1.363, 10.82], [-0.159, 8.498, 10.887], [1.882, 4.535, 10.946], [-2.231, 2.405, 10.982], [-1.301, 5.44, 11.03], [-2.314, 7.522, 12.065], [3.948, 5.461, 12.092], [-3.341, 4.44, 12.197], [-0.178, 3.434, 12.223], [0.79, 6.523, 12.237], [-2.244, 2.391, 13.537], [1.866, 4.447, 13.507], [0.813, 1.385, 13.478], [-0.242, 8.531, 13.49], [-1.241, 5.483, 13.548], [-3.293, 4.457, 14.811], [0.813, 6.489, 14.826], [-0.2, 3.428, 14.817], [3.89, 5.462, 14.793], [-2.26, 7.52, 14.804], [-2.251, 2.408, 16.083], [1.835, 4.441, 16.1], [0.813, 1.391, 16.098], [-0.21, 8.532, 16.098], [-1.24, 5.474, 16.092], [-3.277, 4.48, 17.394], [0.808, 6.468, 17.402], [-0.23, 3.413, 17.415], [3.887, 5.459, 17.392], [-2.223, 7.526, 17.424]]}}], "notes_on_the_results": {"known_limit": "This design's search didn't favour stoichiometric faces.", "notes": ["the chemical potentials given are in the middle of the range that the two crystals allow; the search could add or remove atoms at those, as if from a reservoir, and the interface energy includes what that gained; had the two crystals been their only source, with pure elements left over, the same cells would give about 5.6 J/m², or less if those elements reacted in turn"]}, "run_times": ["structure search with the learned potential PET-MAD (214 atoms): 1,310 s on 16 vCPUs (AMD EPYC).", "r²SCAN relaxation in our DFT code (214 atoms): 249 s on 16 vCPUs (AMD EPYC).", "r²SCAN single point in our DFT code (214 atoms): 436 s on 16 vCPUs (AMD EPYC)."]}